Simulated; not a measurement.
{"formula": "Ca4IrSn", "space_group": "C2/c", "property": "Mössbauer parameters", "of": {"nucleus": "119Sn"}, "method": {"name": "r²SCAN", "program": "dft", "known_error": "In our tests its isomer shifts missed 27 measured ones by 0.12 mm/s on average, and its splittings were typically a quarter off, and too large for tin(II)."}, "notes": ["The parameters are for atoms at rest. Velocities are for the γ ray of 23.87 keV. The splitting has the sign of eQVzz, for the excited level's tabulated quadrupole moment Q of −132 mb (Stone, IAEA, INDC(NDS)-0833, 2021).", "The isomer shift is against CaSnO₃ or SnO₂, from the density at the nucleus by a straight line that is fitted to the measured shifts of 27 sites. How well it ranks similar crystals hasn't been tested.", "Spin–orbit coupling is left out, which can move the gradients at and beside Ir and Sn. In our tests it moved some heavy elements' by next to nothing, and Bi's in Bi₂Se₃ by over half."], "structure": {"cell": {"a": 9.133, "b": 13.992, "c": 6.137, "beta": 114.57}, "sites": [["Ca", "8f", 0.1143, 0.1663, 0.0661], ["Ca", "8f", 0.2157, 0.4368, 0.3282], ["Ir", "4e", 0, 0.0021, 0.25], ["Sn", "4e", 0, 0.6361, 0.25]], "relaxed_in": "r²SCAN", "starting_structure": "a calculated one from the Alexandria database"}, "values": {"sites": {"Sn": {"isomer_shift_mm_per_s": 1.92, "quadrupole_splitting_mm_per_s": -1.19, "Vzz_1e21_V_per_m2": 14.4, "asymmetry": 0.03, "Vzz_axis": "at 64° to its shortest bond (to Ca)"}}}, "ground_state": {"method": "r²SCAN", "program": "dft", "energy_above_hull_meV_per_atom": 39, "magnetic_order": "none"}, "notes_on_the_results": {"notes": ["By Löwdin's projections, Sn's valence shell holds 1.49 s and 3.65 p electrons, of which the p orbital along the axis of Vzz holds 1.15 electrons, and the two across it 1.25 each on average. These counts move charge from anions to cations, so they compare only between sites with like neighbours, and to about 0.03 electron. In our tests an imbalance of under 0.2 electron followed the gradient poorly. In a few test crystals an s electron was worth about +3.6 mm/s of shift, and a p electron −0.4."]}, "run_times": {"this_property": ["r²SCAN single point with electric field gradients, 2 runs (12 atoms): 16 s (288 k-points) and 28 s (528 k-points) on 16 vCPUs (AMD EPYC).", "r²SCAN single point (12 atoms, 288 k-points): 38 s on 16 vCPUs (AMD EPYC).", "Together these used 22 vCPU-minutes."]}}